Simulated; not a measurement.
{"material": "amorphous SiO₂/largely crystalline HfO₂ with an oxide layer of 75% Zr and 25% B", "family": "dipole layers between amorphous silica and largely crystalline hafnia", "design": {"dopant": "B", "codopant": "Zr", "share": 75}, "added_cations_1e14_per_cm2": {"B": 1.81, "Zr": 5.44}, "method": "Learned potentials made this structure. NEP89 quenched the two films, and PET-MAD relaxed them, and then, with every mass set to 25 u, melted the middle of the stack at 5000 K, held it at 3200 K for 4.5 ps, cooled it to 1400 K in 9 ps and then to 100 K, and relaxed it. r²SCAN at 500 eV (PAW, Γ point, dipole correction) then relaxed it for up to 12 steps, towards 0.12 eV/Å. Atoms tagged 0 stayed where the potentials put them, and those tagged 2 moved as one body. The undoped stacks' and crystalline oxides' values were calculated beforehand in the DFT code, with the same PAW files. A threshold shift is the vacuum step of a blank, which is the same stack with a layer of HfO₂, less this stack's.", "check_against_measurements": "This method missed its check: for six elements, differences between mean shifts were 0.32 V off, where 0.25 was allowed and predicting no change gives 0.44. That supports a large change's direction, and not its size. The other quantities are unchecked. No measured shift was compared for B. No measured shift was compared for Zr.", "limits": "There is no silicon channel, gate metal or fixed charge, and the layer was put at the interface by hand. The potentials have no explicit long-range electrostatics. PET-MAD's energies favour large dipoles more than r²SCAN's do, so it probably exaggerates differences between layers. The slab's free faces can set its gap. The melt's height is fixed by an assumed volume for each oxide, which the added thickness mostly repeats.", "note": "This is one small glass. Its step scatters from glass to glass by 0.6 to 1.2 V, depending on the layer, so only the mean of many is a prediction. A state's shares are as the DFT code divides it among the atoms, and another division would give other shares.", "zero_of_the_shifts": "The blank only adds HfO₂ to HfO₂, which should shift nothing, yet its vacuum step lies 0.26 ± 0.05 V from that of the stack with no layer, for an unknown cause. So the zero of these shifts is unsure by about that much, and those from the blank were mostly more negative than the measured ones. This layer's mean shift is negative from the blank and positive from the stack with no layer, so the calculation doesn't show which way it moves a threshold.", "threshold_shift_of_all_cells_V": {"mean": -0.106, "standard_error": 0.074, "cells": 128, "mean_from_the_stack_with_no_layer": 0.158}, "r2SCAN": {"vacuum_step_hafnia_less_silica_eV": -0.81, "slab_gap_eV": 3.976, "highest_filled_state_shares": {"Si": 0.0, "O": 0.95, "Hf": 0.04, "Zr": 0.0, "B": 0.0}, "lowest_empty_state_shares": {"Si": 0.0, "O": 0.33, "Hf": 0.14, "Zr": 0.52, "B": 0.0}, "threshold_shift_V": -0.734, "largest_force_left_eV_per_angstrom": 0.097, "dopants": {"B": {"effective_coordination_number": 2.95, "oxygen_bond_angstrom": 1.378, "share_of_its_oxygens_on_Si": 0.0, "share_of_its_oxygens_on_Hf": 0.67}, "Zr": {"effective_coordination_number": 4.84, "oxygen_bond_angstrom": 2.067, "share_of_its_oxygens_on_Si": 0.04, "share_of_its_oxygens_on_Hf": 0.76}}, "Si_O_Si_bridges": 47, "oxygens_on_one_Si": 2, "O_O_bonds": 0}, "structure_from_the_learned_potentials": {"cell_angstrom": [10.5, 10.5, 29.0], "elements": "Si O Si Si Si O O O O Si O O Si O O O O O Si O O Si O O Si Si O Si O Si O O O O Si O O Si O Si O O O Si Si O Si Si Si O Si O O O Si O O O O O O O O Si O O O O O Si O O Hf O Hf O O O O O O Hf O O O Hf Hf O Hf O O Hf Hf Hf O O Hf O Hf O O Hf Hf Hf O Hf O O O Hf O O Hf Hf Hf O O O O O O Hf O O Hf O O O O O O O O O O Hf O O Hf Hf O O O O O Zr B B O Zr O O Zr Zr O O O O O O O O Zr O O O Zr", "tags": "00001001110001000001110011011001110110111000011011000011100110111100100022121212221221212222211121112112212222112212212112211122222111111211111111111111111111111111111", "positions_angstrom": [[8.664, 9.329, 6.208], [10.185, 8.838, 6.147], [7.684, 6.596, 6.061], [7.259, 2.282, 8.487], [7.696, 8.898, 11.586], [2.057, 10.131, 6.129], [5.978, 1.662, 7.694], [2.55, 5.668, 11.297], [2.868, 8.043, 16.413], [2.815, 2.363, 9.076], [9.453, 3.037, 5.215], [3.985, 9.291, 7.605], [4.941, 5.082, 6.234], [10.106, 10.487, 9.436], [10.035, 4.465, 7.464], [1.264, 8.725, 8.193], [8.048, 9.364, 7.728], [1.68, 3.224, 8.261], [7.469, 8.053, 8.528], [3.68, 10.338, 12.294], [3.534, 7.346, 9.44], [2.35, 0.515, 11.556], [6.226, 5.941, 5.718], [8.746, 0.332, 5.598], [5.242, 4.412, 9.188], [3.832, 6.492, 10.794], [8.416, 2.32, 7.372], [9.094, 0.789, 10.438], [4.13, 3.256, 9.299], [5.539, 1.998, 6.148], [4.389, 0.881, 5.877], [0.035, 6.073, 12.187], [10.457, 8.074, 10.484], [7.791, 1.358, 9.683], [3.386, 0.126, 6.919], [2.534, 1.801, 10.575], [0.481, 4.922, 9.899], [2.026, 5.938, 6.082], [8.543, 10.27, 11.567], [4.704, 9.197, 11.702], [6.72, 3.708, 9.109], [6.88, 1.986, 5.225], [7.811, 8.13, 5.46], [4.512, 8.522, 8.906], [0.859, 4.606, 8.378], [9.849, 1.997, 11.183], [0.214, 2.33, 12.524], [1.22, 8.806, 6.572], [1.048, 5.078, 11.409], [5.048, 5.44, 10.452], [9.922, 4.499, 5.835], [8.8, 5.603, 5.439], [1.813, 5.718, 7.683], [5.887, 7.891, 8.387], [10.183, 7.647, 12.037], [1.046, 3.691, 12.217], [6.246, 9.204, 12.246], [4.932, 5.23, 7.838], [3.539, 5.602, 5.616], [1.846, 9.808, 10.594], [1.3, 1.085, 12.68], [0.9, 5.006, 5.318], [4.802, 9.549, 10.119], [0.676, 9.262, 9.62], [7.694, 8.23, 10.107], [8.582, 7.838, 12.464], [4.967, 3.49, 5.924], [1.839, 7.519, 5.829], [5.992, 3.246, 17.695], [8.409, 1.913, 5.801], [7.998, 6.759, 7.676], [3.024, 1.074, 8.162], [6.259, 5.274, 22.26], [7.371, 3.524, 21.969], [4.363, 9.934, 19.584], [10.092, 0.021, 21.772], [0.321, 5.326, 20.134], [7.702, 1.775, 23.783], [0.653, 9.364, 15.932], [4.893, 1.771, 23.735], [10.091, 3.517, 21.767], [3.595, 0.021, 23.358], [7.946, 5.148, 16.23], [2.123, 0.02, 21.966], [7.373, 0.026, 21.97], [4.429, 9.599, 16.302], [1.008, 1.771, 22.249], [3.631, 1.466, 19.67], [1.009, 8.771, 22.251], [2.451, 8.772, 23.781], [2.45, 1.774, 23.774], [8.847, 3.521, 23.356], [1.009, 5.27, 22.25], [10.14, 3.505, 19.673], [8.932, 1.799, 19.929], [8.68, 8.82, 20.271], [6.26, 8.775, 22.258], [5.986, 8.834, 20.14], [1.48, 8.962, 17.877], [8.2, 6.593, 19.129], [4.843, 0.024, 21.775], [10.038, 7.202, 19.668], [3.016, 6.225, 18.355], [8.846, 0.023, 23.358], [7.704, 5.272, 23.785], [2.092, 1.701, 18.404], [10.145, 1.772, 23.728], [4.894, 5.273, 23.734], [2.122, 7.021, 21.967], [6.257, 1.774, 22.259], [9.649, 8.713, 17.968], [5.223, 8.198, 15.154], [3.596, 7.02, 23.359], [3.593, 3.521, 23.358], [9.771, 10.428, 19.739], [10.09, 7.02, 21.768], [4.893, 8.771, 23.731], [3.198, 4.679, 19.512], [2.45, 5.271, 23.78], [0.106, 4.128, 15.945], [5.569, 9.777, 17.903], [8.849, 7.022, 23.359], [7.703, 8.778, 23.785], [0.903, 3.425, 18.024], [6.976, 5.388, 18.05], [8.444, 3.882, 18.581], [4.842, 7.022, 21.775], [10.145, 5.269, 23.724], [4.842, 3.521, 21.776], [2.122, 3.523, 21.963], [10.145, 8.766, 23.727], [8.113, 9.171, 15.485], [0.802, 8.978, 20.028], [1.08, 7.022, 18.289], [3.344, 2.704, 17.183], [7.364, 8.612, 18.717], [6.051, 4.937, 19.865], [7.371, 7.025, 21.975], [7.523, 2.029, 18.539], [8.848, 3.43, 15.379], [2.992, 10.417, 17.713], [2.543, 6.529, 14.249], [0.929, 1.874, 20.122], [3.297, 8.285, 19.115], [4.593, 4.341, 14.78], [4.174, 6.482, 15.293], [5.963, 4.565, 14.495], [1.052, 4.298, 16.889], [8.565, 1.807, 16.5], [4.724, 3.42, 19.662], [4.227, 7.637, 11.9], [8.073, 0.042, 18.292], [0.99, 7.626, 14.831], [4.874, 2.705, 16.035], [6.761, 3.476, 14.654], [0.462, 0.405, 18.036], [0.596, 8.461, 13.082], [4.783, 0.844, 15.459], [4.723, 5.915, 17.277], [9.688, 6.858, 15.06], [6.193, 1.854, 20.027], [9.725, 2.555, 13.787], [7.745, 7.131, 15.303], [6.955, 7.326, 17.166], [6.232, 5.897, 14.32], [2.081, 5.18, 16.833], [9.342, 10.213, 16.51]]}, "structure_after_r2SCAN": {"cell_angstrom": [10.5, 10.5, 29.0], "elements": "Si O Si Si Si O O O O Si O O Si O O O O O Si O O Si O O Si Si O Si O Si O O O O Si O O Si O Si O O O Si Si O Si Si Si O Si O O O Si O O O O O O O O Si O O O O O Si O O Hf O Hf O O O O O O Hf O O O Hf Hf O Hf O O Hf Hf Hf O O Hf O Hf O O Hf Hf Hf O Hf O O O Hf O O Hf Hf Hf O O O O O O Hf O O Hf O O O O O O O O O O Hf O O Hf Hf O O O O O Zr B B O Zr O O Zr Zr O O O O O O O O Zr O O O Zr", "tags": "00001001110001000001110011011001110110111000011011000011100110111100100022121212221221212222211121112112212222112212212112211122222111111211111111111111111111111111111", "positions_angstrom": [[8.664, 9.329, 6.208], [10.185, 8.838, 6.147], [7.684, 6.596, 6.061], [7.259, 2.282, 8.487], [7.811, 8.89, 11.579], [2.057, 10.131, 6.129], [5.978, 1.662, 7.694], [2.594, 5.686, 11.269], [3.41, 7.92, 16.339], [2.83, 2.369, 9.066], [9.453, 3.037, 5.215], [3.985, 9.291, 7.605], [4.941, 5.082, 6.234], [10.159, 10.486, 9.412], [10.035, 4.465, 7.464], [1.264, 8.725, 8.193], [8.048, 9.364, 7.728], [1.68, 3.224, 8.261], [7.469, 8.053, 8.528], [3.782, 10.328, 12.267], [3.541, 7.353, 9.444], [2.451, 0.478, 11.52], [6.226, 5.941, 5.718], [8.746, 0.332, 5.598], [5.255, 4.414, 9.183], [3.883, 6.499, 10.788], [8.416, 2.32, 7.372], [9.153, 0.8, 10.406], [4.138, 3.267, 9.286], [5.539, 1.998, 6.148], [4.389, 0.881, 5.877], [0.097, 6.04, 12.176], [10.522, 8.076, 10.497], [7.832, 1.372, 9.679], [3.386, 0.126, 6.919], [2.6, 1.782, 10.561], [0.492, 4.926, 9.894], [2.026, 5.938, 6.082], [8.634, 10.274, 11.541], [4.814, 9.195, 11.674], [6.729, 3.707, 9.102], [6.88, 1.986, 5.225], [7.811, 8.13, 5.46], [4.512, 8.522, 8.906], [0.859, 4.606, 8.378], [9.952, 1.999, 11.119], [0.358, 2.297, 12.443], [1.22, 8.806, 6.572], [1.11, 5.066, 11.383], [5.089, 5.444, 10.442], [9.922, 4.499, 5.835], [8.8, 5.603, 5.439], [1.813, 5.718, 7.683], [5.887, 7.891, 8.387], [10.322, 7.633, 12.057], [1.182, 3.662, 12.146], [6.351, 9.206, 12.213], [4.932, 5.23, 7.838], [3.539, 5.602, 5.616], [1.935, 9.788, 10.55], [1.399, 1.032, 12.637], [0.9, 5.006, 5.318], [4.859, 9.557, 10.095], [0.72, 9.261, 9.624], [7.752, 8.204, 10.106], [8.729, 7.88, 12.496], [4.967, 3.49, 5.924], [1.839, 7.519, 5.829], [6.499, 3.102, 17.619], [8.409, 1.913, 5.801], [7.998, 6.759, 7.676], [3.024, 1.074, 8.162], [6.835, 5.178, 22.161], [7.946, 3.428, 21.87], [4.919, 9.828, 19.489], [10.668, -0.074, 21.673], [0.889, 5.227, 20.029], [8.277, 1.679, 23.684], [1.169, 9.238, 15.832], [5.468, 1.676, 23.636], [10.667, 3.421, 21.668], [4.17, -0.075, 23.259], [8.401, 5.1, 16.15], [2.698, -0.075, 21.867], [7.948, -0.07, 21.871], [4.974, 9.463, 16.229], [1.583, 1.675, 22.15], [4.204, 1.377, 19.536], [1.585, 8.675, 22.152], [3.026, 8.676, 23.682], [3.025, 1.678, 23.675], [9.422, 3.425, 23.257], [1.584, 5.174, 22.15], [10.708, 3.413, 19.566], [9.505, 1.713, 19.827], [9.242, 8.724, 20.185], [6.835, 8.68, 22.159], [6.548, 8.746, 20.045], [2.022, 8.849, 17.775], [8.769, 6.504, 19.024], [5.419, -0.072, 21.676], [10.596, 7.103, 19.574], [3.562, 6.113, 18.277], [9.422, -0.072, 23.259], [8.279, 5.176, 23.686], [2.641, 1.598, 18.286], [10.72, 1.676, 23.629], [5.469, 5.177, 23.635], [2.697, 6.925, 21.868], [6.832, 1.679, 22.16], [10.214, 8.632, 17.891], [5.757, 8.034, 15.09], [4.171, 6.924, 23.26], [4.168, 3.425, 23.259], [10.333, 10.33, 19.652], [10.665, 6.924, 21.669], [5.468, 8.675, 23.632], [3.75, 4.554, 19.406], [3.026, 5.175, 23.681], [0.631, 4.046, 15.825], [6.123, 9.692, 17.812], [9.424, 6.926, 23.26], [8.278, 8.682, 23.686], [1.444, 3.329, 17.894], [7.507, 5.305, 17.993], [9.002, 3.794, 18.463], [5.417, 6.926, 21.676], [10.72, 5.174, 23.625], [5.417, 3.426, 21.677], [2.698, 3.427, 21.864], [10.72, 8.671, 23.628], [8.57, 9.103, 15.507], [1.37, 8.882, 19.924], [1.628, 6.915, 18.186], [3.837, 2.569, 17.004], [7.922, 8.529, 18.629], [6.604, 4.841, 19.782], [7.947, 6.929, 21.876], [8.082, 1.93, 18.464], [9.307, 3.389, 15.395], [3.54, 10.295, 17.632], [2.974, 6.473, 14.146], [1.506, 1.796, 20.014], [3.873, 8.166, 19.024], [5.044, 4.221, 14.666], [4.608, 6.346, 15.211], [6.417, 4.458, 14.416], [1.598, 4.203, 16.761], [9.094, 1.724, 16.461], [5.285, 3.301, 19.583], [4.337, 7.64, 11.867], [8.631, -0.051, 18.221], [1.386, 7.507, 14.741], [5.4, 2.573, 15.914], [7.226, 3.383, 14.63], [1.009, 0.314, 17.927], [0.86, 8.382, 13.024], [5.316, 0.696, 15.37], [5.231, 5.779, 17.169], [10.07, 6.783, 14.953], [6.758, 1.756, 19.954], [9.938, 2.502, 13.737], [8.123, 7.072, 15.238], [7.416, 7.235, 17.132], [6.682, 5.785, 14.221], [2.624, 5.091, 16.71], [9.871, 10.144, 16.429]]}, "run_times": ["melt and quench of 2 cells with the learned potential PET-MAD, 64 runs (167 atoms): 2,121 to 6,222 s each on 4 vCPUs (AMD EPYC, Intel Xeon).", "r²SCAN relaxation, 128 runs (167 atoms): 126 to 1,137 s each on 16 vCPUs (AMD EPYC, Intel Xeon).", "HSE06 single point, 4 runs (167 atoms): 639 to 1,405 s each on 16 vCPUs (AMD EPYC, Intel Xeon)."]}